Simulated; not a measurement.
{"material": "amorphous Hf₆₂La₂₄Al₁₄ oxide", "family": "optical oxide films and glasses", "design": {"base": "Hf", "second": "Al", "second_percent": 14, "third": "La", "third_percent": 24, "fourth": null, "fourth_percent": 0}, "nominal_atomic_percent": {"Al": 4.98, "Hf": 22.06, "La": 8.54, "O": 64.41}, "method": "The learned potential PET-MAD-S 1.6 cooled 6 melts of about 101 atoms (starting temperature 4400 to 4500 K) at 96 to 99 K/ps, with its pressure corrected to DFT's, to 45% of their starting temperature, and then to 300 K in a few ps. r²SCAN+rVV10 then relaxed each glass's atoms and volume at 0 K. Springs kept the hot anions from pairing. So fast a quench leaves more disorder than a real glass has, and the composition may really crystallise or unmix. VASP then calculated the cells in r²SCAN+rVV10 at one k-point, without spin. A cell counts as relaxed if no force is over 0.15 eV/Å. A learned potential proposes how the ions follow a strain or a field, and directions in which it slides are pinned. That can leave one cell's modulus a fifth too high. The moduli are Voigt's averages, an upper bound. Neighbours are counted within 1.32 times the cation's usual distance to its three nearest anions, and their means are over the cations. The mean bond length averages each kind of bond's median. The formation energy is from the elements' crystals and molecules, whose runs had their own cutoff and k-meshes, with no correction. The electrons' responses are plain r²SCAN's. The spectrum is of independent electrons on a finer mesh, with the empty bands raised by HSE06's shift. Tauc's line is fitted where α is 30,000 to 200,000 per cm, and no gap is given where it ends well below the cells' lowest transitions. The index is at 633 nm, from ε∞ in a finite field, with that spectrum's dispersion.", "check_against_measurements": {"summary": "Against measurements on dense films and bulk glasses of oxides and oxynitrides, this method's mean error, and its root-mean-square error in a change, were: density 1% low and 5% (45 cases); Young's modulus 18% low and 21% (29 cases); index 1% high and 3% (34 cases); dielectric constant κ 3% low and 37% (76 cases); Tauc gap 13% low and 23% (31 cases, and 1 with no value). Over amorphous materials of all sorts, they were 1% high and 2% for 50 bond lengths, and 1% high and 13% for 53 coordination numbers. No formation energy or thermal conductivity was compared.", "properties": {"density": {"bar": "met", "least_change_taken_as_resolved": "12%"}, "Young's modulus": {"bar": "missed, with an error in a change of 21% (23% among films), against a bar of 11% and 64% for predicting no change", "least_change_taken_as_resolved": "26%"}, "refractive index": {"bar": "missed, with an error in a change of 4.1% among films, against a bar of 3.5% and 19% for predicting no change", "least_change_taken_as_resolved": "7%"}, "dielectric constant κ": {"bar": "missed, with an error in a change of 37% (45% among films), against a bar of 15% and 90% for predicting no change", "least_change_taken_as_resolved": "57%"}, "Tauc gap": {"bar": "missed, with an error in a change of 23%, against a bar of 9% and 39% for predicting no change", "least_change_taken_as_resolved": "26%"}, "mean bond length": {"bar": "missed, with an error in a change of 2.7% among films, against a bar of 2% and 22% for predicting no change", "least_change_taken_as_resolved": "4%"}, "mean coordination number": {"bar": "missed, with an error in a change of 13% (15% among films), against a bar of 10% and 69% for predicting no change", "least_change_taken_as_resolved": "17%"}}}, "density_g_per_cm3": {"mean": 7.785, "standard_error": 0.106, "cells": 6}, "youngs_modulus_gpa": {"mean": 118.74, "standard_error": 4.013, "cells": 6}, "refractive_index": {"mean": 2.025, "standard_error": 0.008, "cells": 4}, "static_dielectric_constant": {"mean": 18.531, "standard_error": 0.573, "cells": 4}, "tauc_gap_ev": {"mean": 5.588, "standard_error": 0.044, "cells": 4}, "mean_coordination": {"mean": 6.219, "standard_error": 0.077, "cells": 6}, "mean_bond_length_angstrom": {"mean": 2.181, "standard_error": 0.005, "cells": 6}, "formation_energy_ev_per_atom": {"mean": -3.691, "standard_error": 0.005, "cells": 6}, "reuss_lower_bound_on_youngs_modulus_gpa": 102.963, "neighbours": {"Al": {"O": {"number": 4.533, "median_distance_angstrom": 1.799}}, "Hf": {"O": {"number": 6.165, "median_distance_angstrom": 2.094}}, "La": {"O": {"number": 7.327, "median_distance_angstrom": 2.505}}, "O": {"Al": {"number": 0.35, "median_distance_angstrom": 1.799}, "Hf": {"number": 2.108, "median_distance_angstrom": 2.094}, "La": {"number": 0.979, "median_distance_angstrom": 2.505}}}, "spectrum": {"note": "Near and below the gap it includes the defect states that so fast a quench leaves.", "photon_energy_ev": [4.6, 5.1, 5.6, 6.1, 6.6, 7.1, 7.6, 8.1, 8.6], "epsilon_2": [0.0, 0.0, 0.031, 0.37, 1.324, 2.867, 4.047, 4.693, 4.929]}, "notes_on_the_results": {"remarks": ["HSE06's highest filled and lowest empty levels at Γ, which may be a defect's, lie 5.58, 5.39, 5.26, 5.61 eV apart in the cells. It puts the six levels on each side of the gap 1.14 eV further apart, on average, than r²SCAN does.", "Tauc's line is fitted to the cells' mean r²SCAN spectrum of independent electrons, raised by that much, where α is 30,000 to 200,000 cm⁻¹. α first reaches 10,000 cm⁻¹ at 5.80 eV and 100,000 cm⁻¹ at 6.40 eV.", "The cells' own indices are 2.007, 2.042, 2.015, 2.035, and those cells' mean density is 7.904 g/cm³."]}, "run_times": ["melt and quench on the learned potential PET-MAD-S 1.6 (with VASP's single points, to correct its pressure), 6 runs (96 to 104 atoms): 6,024 to 8,509 s each on 4 vCPUs (AMD EPYC).", "r²SCAN+rVV10 relaxation in VASP, 6 runs (96 to 104 atoms): 339 to 832 s each on 16 vCPUs (AMD EPYC, Intel Xeon).", "r²SCAN response to a field in VASP, 4 runs (96 to 104 atoms): 1,770 to 3,020 s each on 16 vCPUs (AMD EPYC, Intel Xeon).", "r²SCAN+rVV10 force constants in VASP, 4 runs (96 to 104 atoms): 714 to 1,196 s each on 16 vCPUs (AMD EPYC, Intel Xeon).", "r²SCAN+rVV10 elastic constants in VASP, 6 runs (96 to 104 atoms): 1,048 to 2,717 s each on 16 vCPUs (AMD EPYC, Intel Xeon).", "HSE06 levels in VASP, 4 runs (96 to 104 atoms): 224 to 409 s each on 16 vCPUs (Intel Xeon).", "r²SCAN optical spectrum in VASP, 4 runs (96 to 104 atoms): 770 to 1,151 s each on 16 vCPUs (AMD EPYC, Intel Xeon)."]}